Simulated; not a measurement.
{"formula": "Sc4MnAg3", "space_group": "P4/mmm", "property": "orbital make-up of the electronic states", "method": {"name": "r²SCAN, with Löwdin's projections of the states", "program": "our DFT code", "known_error": "In our tests on 61 crystals, our DFT code and VASP agreed within 0.05 eV on a centre and 1 point on a share nine times in ten, but another choice of orbitals often changes a share by 10 to 60% of itself, and typically moves a centre by 0.1 eV, or by 0.3 for an early metal's d and 0.7 for a metal's p."}, "notes": ["Our DFT code projects the states on free atoms' orbitals, made orthogonal by Löwdin's method, and our own script averages over energy, so counts and shares are approximate.", "A shell's centre is the mean energy of the middle 80% of its filled states, over all its element's atoms, and its marks are the means around their 10% and 90% points. Its count includes its share of the bonds, so a formally empty shell has one too.", "Energies are from the Fermi level, and states are counted down to −12 eV, or −17 for Sc 3d. A shell may have gaps between its marks, so its centre is a mean and needn't be a level. Weight in a distant band can pull a mark far out, and the centre too.", "Densities of states are of both spins, and are converged to about 5%, except beside narrow peaks and in dips. Those at the Fermi level are averaged over about 0.1 eV, so beside a steep edge they take in its tail.", "The rest of the states lies in shells that aren't named, such as most elements' outer s, or in no orbital, as between the atoms. Most metals' empty p shells aren't projected on, so their neighbours' counts and shares take in part of that weight.", "The d shell of Sc is wide enough to take in part of the neighbours' states, so its weight in the filled states and at the Fermi level can be too high.", "The remaining notes are on the crystal's structure and ground state.", "r²SCAN can give a metal moments that are too large, or that the real one lacks, and can choose the wrong order."], "values": {"filled_shells": {"Sc 3d": {"electrons_per_atom": 1.9, "centre_eV": -1.61, "lower_mark_eV": -4.9, "upper_mark_eV": -0.2}, "Mn 3d": {"electrons_per_atom": 5.5, "centre_eV": -3.11, "lower_mark_eV": -3.8, "upper_mark_eV": -1.2}, "Ag 4d": {"electrons_per_atom": 9.7, "centre_eV": -5.34, "lower_mark_eV": -5.8, "upper_mark_eV": -4.7}}, "states_at_the_fermi_level_per_eV_per_atom": 0.86, "mean_states_per_eV_per_atom_in_ranges_from_the_fermi_level": {"−1.5 to 0 eV": 0.65, "−0.3 to 0 eV": 0.84, "0 to 0.3 eV": 1.05, "0 to 1.5 eV": 1.1}, "shares_at_the_fermi_level_percent": {"Sc 3d": 57, "Mn 3d": 13, "Ag 4d": 3, "the rest": 27}, "states_at_the_fermi_level_per_eV_per_atom_of_its_element": {"Sc 3d": 0.98, "Mn 3d": 0.92, "Ag 4d": 0.061}}, "structure": {"cell": {"a": 3.415, "c": 13.585}, "sites": [["Sc", "2g", 0, 0, 0.1209], ["Sc", "2g", 0, 0, 0.3744], ["Mn", "1c", 0.5, 0.5, 0], ["Ag", "1d", 0.5, 0.5, 0.5], ["Ag", "2h", 0.5, 0.5, 0.2468]], "relaxed_in": "r²SCAN", "starting_structure": "a calculated one from the Alexandria database"}, "ground_state": {"method": "r²SCAN", "program": "our DFT code", "energy_above_hull_meV_per_atom": 21, "magnetic_order": "antiferromagnetic"}, "notes_on_the_results": {"notes": ["Within 1.5 eV of the Fermi level the density of states, per eV and atom and averaged over about 0.1 eV, is highest (1.62) at +0.55 eV. It stays above half of that from −0.23 to +0.83 eV. Within 1.5 eV of the Fermi level it is lowest (0.38) at the lower end of that range."]}, "run_times": {"this_property": ["Our DFT code, r²SCAN single point with density of states (16 atoms, 300 k-points, 1,083-point k-mesh for the density of states, spin-polarised): 57 s on 16 vCPUs (AMD EPYC)."]}}